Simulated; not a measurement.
{"formula": "NaGdIn2Br6", "space_group": "C2", "property": "effective masses", "method": {"name": "r²SCAN+rVV10 without spin–orbit coupling or phonons, as the bare bands' conductivity masses, averaged over each edge's carriers at 300 K", "program": "The DFT code and BoltzTraP2 26.3.1"}, "notes": ["A carrier's mass is the harmonic mean over directions.", "The distance to the next band is the least at one k-point, among the states within 0.1 eV of the edge.", "A density-of-states mass is that of one band with both spins which would hold as many carriers.", "Spin–orbit coupling on its heavy atoms can change the masses markedly.", "The moments are held in their order, which a real crystal may have lost at 300 K. Another order, even of nearly the same energy, can halve or double a heavy mass.", "Values are capped at 50 mₑ. A heavier mass is only rough, and the interpolation's noise can make it far too light.", "The remaining notes are on the crystal's structure and ground state.", "The gap of a halide in r²SCAN+rVV10 is typically 25 to 35% too narrow, by our tests.", "r²SCAN+rVV10 can choose the wrong magnetic order, or give one to a crystal that really has none."], "caution": "Some of these results are doubtful; see the notes after them.", "structure": {"cell": {"a": 7.623, "b": 13.165, "c": 7.497, "beta": 107.57}, "sites": [["Na", "2a", 0, 0, 0], ["Gd", "2a", 0, 0.6683, 0], ["In", "2a", 0, 0.3301, 0], ["In", "2b", 0, 0.4829, 0.5], ["Br", "4c", 0.1957, 0.8262, 0.2275], ["Br", "4c", 0.2326, 0.6533, 0.7664], ["Br", "4c", 0.2435, 0.5235, 0.2246]], "relaxed_in": "r²SCAN+rVV10", "starting_structure": "a calculated one, made by putting other elements into a structure from the Materials Project or the Crystallography Open Database and relaxing it with the learned potential PET-OMat"}, "values": {"electron_mass_mₑ": "over 50", "electron_masses_by_direction_mₑ": {"along b": "over 50", "normal to the bc plane": "over 50", "along c": "over 50"}, "electron_density_of_states_mass_mₑ": 26, "effective_density_of_conduction_states_at_300_K_per_cm3": 3.2e+21, "conduction_bottom_at": "Γ", "distance_to_the_next_conduction_band_of_its_spin_eV": 0.04, "distance_to_the_conduction_bottom_of_the_other_spin_eV": 0.88, "hole_mass_mₑ": 4.3, "hole_masses_by_direction_mₑ": {"at 3° from [101]": 1.7, "at 4° from [10−1]": 14, "along b": 18}, "hole_density_of_states_mass_mₑ": 4.4, "effective_density_of_valence_states_at_300_K_per_cm3": 2.3e+20, "valence_top_at": "Γ", "distance_to_the_next_valence_band_of_its_spin_eV": 0.42, "distance_to_the_valence_top_of_the_other_spin_eV": 0.02}, "ground_state": {"method": "r²SCAN+rVV10", "program": "dft", "energy_above_hull_meV_per_atom": 66, "magnetic_order": "ferromagnetic", "kind_of_order_is_decided_in_this_method": false}, "notes_on_the_results": {"notes": ["Electrons, whose edge lies at Γ: 1900 mₑ along b, 2200 normal to the bc plane and 4500 along c, with a harmonic mean of 2500. Their density-of-states mass, that of one band with both spins which would hold as many carriers as all their valleys do, is 25.5 mₑ. At the edge's own wavevector, the next band of its spin lies 0.05 eV higher. Among the states within 0.1 eV of the edge, that vertical distance falls to about 0.04 eV. The other spin's edge lies about 0.88 eV higher.", "HSE06 puts the conduction bottom in the other spin, so the electrons' masses may differ from these.", "The conduction bottom is probably gadolinium's empty 4f level, as it chiefly was in 161 of the 162 similar crystals with such heavy electrons whose edges we analysed. The electrons' masses then depend strongly on where that level falls, and in one repeat a second code's was nearly three times as heavy.", "The remaining notes are on the crystal's structure and ground state.", "The magnetic order is undecided, since the lowest states are too close to rank with confidence. The spins lie 7.5 Å or more apart and hardly couple, so they would be paramagnetic at all but the lowest temperatures."], "on_the_method": {"known_error": "We have no test on magnets or on bands as narrow as its electrons' and holes', whose masses depend strongly on the functional, and whose real carriers often hop as small polarons."}}, "run_times": {"this_property": ["r²SCAN+rVV10 single point with band energies, 5 runs (10 atoms, 120 k-points, spin-polarised): from 49 s (bands at 117 k-points) to 3.0 min (bands at 320 k-points) on 16 vCPUs (Intel Xeon), summing to 7.7 min.", "BoltzTraP2, band interpolation and Boltzmann transport (10 atoms, 11 bands, 425 irreducible k-points): 7 s on 4 vCPUs (AMD EPYC).", "Together these used 2.1 vCPU-hours."]}}